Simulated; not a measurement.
{"formula": "HfS2", "space_group": "P6_3/mmc", "property": "point defect", "of": {"defect": "Ta on Hf's site"}, "method": {"name": "r²SCAN+rVV10 supercell at one k-point, searched from several starting structures in PBEsol, corrected for its size, and set against HSE06's band edges", "program": "VASP 6.6.1, with our DFT code for the band edges and the permittivity, and pydefect 0.10.1 for the correction", "known_error": "Twenty donors' levels were 0.15 eV from measured ones on average, but the seven deeper than 0.1 eV were 0.4 off and the worst 1.4; formation energies were 0.5 eV off for Schottky and Frenkel pairs, nearly all in halides, and a like calculation of neutral oxygen vacancies was 0.8 eV off."}, "notes": ["Charges from +1 to −1 were calculated, in a supercell of 54 atoms whose images lie 10.9 Å apart. There, at one mean-value k-point, away from Γ, VASP relaxed ten defect structures with PBEsol, and then, with r²SCAN+rVV10, the best at each charge that the defect held. A relaxation stops, often at its first step in the second functional, once it is predicted to gain under 4 meV more in the first or 8 meV in the second, and that gain is counted. One that runs out of steps may have up to 50 meV left. The size correction (after Kumagai and Oba) uses a static permittivity of 4 to 32 by axis.", "Where Ta has a partly filled d or f shell, its levels are less sure, since r²SCAN misplaces such a shell.", "Only the nearest neighbours are listed, so longer bonds may be left out.", "The remaining notes are on the crystal's structure and ground state.", "The gap in r²SCAN+rVV10 is typically 20 to 30% too narrow, by our tests."], "caution": "The crystal's structure or ground state is in some doubt; see the notes after the results.", "structure": {"cell": {"a": 3.63, "c": 12.9}, "sites": [["Hf", "2a", 0, 0, 0], ["S", "4f", "1/3", "2/3", 0.1114]], "relaxed_in": "r²SCAN+rVV10", "starting_structure": "a calculated one from the Alexandria database"}, "values": {"host_band_gap_eV": 1.88, "stable_charges": [1, 0], "further_charges_may_be_stable": true, "transition_levels": [{"charges": "+1/0", "above_valence_band_eV": 1.21, "below_conduction_band_eV": 0.67, "kind": "electron localised at the defect"}], "formation_energy_with_fermi_level_at_valence_band_top_eV": {"+1": -0.64, "0": 0.57, "-1": 2.46}, "formation_energy_with_fermi_level_in_mid_gap_eV": 0.3, "growth_for_these_energies": {"favours_the_defect": "most", "chemical_potentials_from_elements_at_0_K_eV": {"Ta": -2.59, "Hf": -4.3}, "in_equilibrium_with": ["solid TaS₂ from the Materials Project"]}, "unpaired_electrons": {"+1": 0, "0": 1}, "capture_of_a_carrier": {"charge_before": 0, "captures": "hole", "zero_phonon_line_eV": 1.21, "relaxation_energy_eV": 0.3, "mean_phonon_energy_meV": 33, "huang_rhys_factor": 9.3, "classical_barrier_to_nonradiative_capture_eV": 0.68, "emission_peak_if_radiative_eV": 0.91, "emission_width_at_300_K_eV": 0.31}}, "ground_state": {"method": "r²SCAN+rVV10", "program": "our DFT code", "energy_above_hull_meV_per_atom": 26, "magnetic_order": "none"}, "notes_on_the_results": {"notes": ["Aligned by the mean electrostatic potential, HSE06's valence-band top lies 0.31 eV below r²SCAN+rVV10's, and its conduction-band bottom 0.19 eV above r²SCAN+rVV10's, whose gap is 1.37 eV with the supercell's settings. These values leave out spin–orbit coupling, which narrows the ground state's gap by 0.03 eV. Unless it is said below, a deep level stays put while those edges move, so its depth changes by that edge's shift.", "At the level (+1/0) the electron is localised on a single Ta (one with 6 S neighbours). Its energy is taken from the orbital that it fills, in the distorted cell with that orbital empty, since r²SCAN would spread it out, and moves with the conduction-band bottom from r²SCAN to HSE06. It isn't known whether the defect can turn negative, since no starting structure put a second electron into the first one's distortion.", "At a charge of +1, it has 6 S at 2.45 to 2.49 Å, where Hf had 6 S at 2.54 Å. At a charge of 0 the defect has the localised electron. 51% of its orbital is on one Ta, with 22% in all on two Hf nearby. The Ta's 6 bonds to S, of 2.45 to 2.49 Å, change by between −0.01 and +0.05 Å.", "At a charge of 0 the defect can capture a hole from the valence-band top, which frees 1.21 eV. The atoms then move, by 1.5 amu^½ Å in mass-weighted distance, and give 0.30 eV to phonons, so the emission peaks at 0.91 eV. Of that relaxation, 0.21 eV is the correction for the cell's size, mostly for the ions' polarisation beyond it. The motion and its forces are only those within the cell. By the forces that set off that motion, the phonons' mean energy is 33 meV, and so the Huang–Rhys factor is 9.3. That makes the band 0.23 eV wide at half its height in the cold, and 0.31 eV at 300 K. The two states' parabolas cross 0.68 eV up, which is the classical barrier to capture without light. Any error in HSE06's gap passes into these energies. Stiff modes rule the phonons' mean energy, so the Huang–Rhys factor is a lower bound. In our tests in GaN, this method's emission peaks were 0.15 to 0.9 eV too low.", "With the Fermi level less than 0.64 eV above the valence-band top its energy is below zero, so it would form until it had pushed the Fermi level back.", "The remaining notes are on the crystal's structure and ground state.", "The crystal lies 26 meV per atom above another structure of this formula, in space group P-3m1."]}, "run_times": {"this_property": ["Our DFT code, r²SCAN single point, 2 runs (6 atoms): 3 s (98 k-points) and 3 s (300 k-points) on 4 vCPUs (AMD EPYC).", "Our DFT code, r²SCAN single point with band energies, 3 runs (6 atoms): from 4 s (98 k-points, bands at 35 k-points) to 8 s (192 k-points, bands at 4 k-points) on 4 vCPUs (AMD EPYC), summing to 17 s.", "Our DFT code, HSE06 single point with band energies (6 atoms, 192 k-points, bands at 1 k-point): 39 s on 16 vCPUs (AMD EPYC).", "Our DFT code, r²SCAN DFPT Γ-point phonons, permittivity and Born charges with their ground state (6 atoms, 192 k-points, 576-point k-mesh for the density and further k-points of its own for the field's response): 39 s on 16 vCPUs (AMD EPYC).", "pydefect, finite-size charge corrections, 16 runs: 2 to 3 s each on 4 vCPUs (Intel Xeon), summing to 40 s.", "Its runs, timed or not, include those on the perfect crystal, and any on an element, but not those behind its hull of competing phases."]}}